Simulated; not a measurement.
{"formula": "Ba10MgMn6O24F2", "space_group": "P1", "property": "electric field gradients and quadrupole couplings", "method": {"name": "r²SCAN+U (U = 1.7 eV on Mn)", "program": "dft", "known_error": "In our tests on 74 crystals, none a known magnet or with a U, 83 quadrupole couplings lay typically 10% from the measured ones, but small ones can be far off, and in four salts with nearly degenerate d orbitals Fe's Mössbauer splittings were mostly 1.6 to 3 times too large."}, "notes": ["The gradients are for atoms at rest. Vzz is the tensor's principal value of largest size. A coupling is the size of eQVzz/h, for the isotope's tabulated quadrupole moment Q (Stone, IAEA, INDC(NDS)-0833, 2021). A site's number counts its element's sites in the structure's order.", "The gradients are those of the magnetic state, whose order, uneven filling of the orbitals or slight distortion can give a site a gradient or an asymmetry that the structure's symmetry forbids. Where it makes a site's atoms differ, the largest is given. An NQR line leaves out the hyperfine field of that order, which would split it.", "The remaining notes are on the crystal's structure and ground state.", "In our tests on oxides, the gap in r²SCAN with a U missed measured ones by 0.5 eV on average, and was about as often too wide as too narrow.", "r²SCAN+U can choose the wrong magnetic order, or give one to a crystal that really has none."], "caution": "Some of these results are doubtful; see the notes after them.", "values": {"sites": {"Ba1": {"Vzz_1e21_V_per_m2": -6.06, "asymmetry": 0.96, "isotope": "137Ba", "quadrupole_coupling_size_MHz": 34.6, "highest_NQR_line_MHz": 19.8}, "Ba2": {"Vzz_1e21_V_per_m2": 6.9, "asymmetry": 0.8, "isotope": "137Ba", "quadrupole_coupling_size_MHz": 39.4, "highest_NQR_line_MHz": 21.7}, "Ba3": {"Vzz_1e21_V_per_m2": -11.6, "asymmetry": 0.74, "isotope": "137Ba", "quadrupole_coupling_size_MHz": 66.0, "highest_NQR_line_MHz": 35.9}, "Ba4": {"Vzz_1e21_V_per_m2": -12.3, "asymmetry": 0.65, "isotope": "137Ba", "quadrupole_coupling_size_MHz": 70.0, "highest_NQR_line_MHz": 37.3}, "Ba5": {"Vzz_1e21_V_per_m2": -11.9, "asymmetry": 0.69, "isotope": "137Ba", "quadrupole_coupling_size_MHz": 68.0, "highest_NQR_line_MHz": 36.6}, "Ba6": {"Vzz_1e21_V_per_m2": -6.95, "asymmetry": 0.79, "isotope": "137Ba", "quadrupole_coupling_size_MHz": 39.7, "highest_NQR_line_MHz": 21.8}, "Ba7": {"Vzz_1e21_V_per_m2": 9.84, "asymmetry": 0.98, "isotope": "137Ba", "quadrupole_coupling_size_MHz": 56.2, "highest_NQR_line_MHz": 32.3}, "Ba8": {"Vzz_1e21_V_per_m2": 10.5, "asymmetry": 0.58, "isotope": "137Ba", "quadrupole_coupling_size_MHz": 59.7, "highest_NQR_line_MHz": 31.5}, "Ba9": {"Vzz_1e21_V_per_m2": -7.01, "asymmetry": 0.77, "isotope": "137Ba", "quadrupole_coupling_size_MHz": 40.0, "highest_NQR_line_MHz": 21.9}, "Ba10": {"Vzz_1e21_V_per_m2": -13.3, "asymmetry": 0.33, "isotope": "137Ba", "quadrupole_coupling_size_MHz": 76.1, "highest_NQR_line_MHz": 38.7}, "Mg": {"Vzz_1e21_V_per_m2": -2.98, "asymmetry": 0.57, "isotope": "25Mg", "quadrupole_coupling_size_MHz": 14.3, "highest_NQR_line_MHz": 4.07}, "Mn1": {"Vzz_1e21_V_per_m2": -1.09, "asymmetry": 0.37, "Vzz_axis": "at 76° to its shortest bond (to O)", "isotope": "55Mn", "quadrupole_coupling_size_MHz": 8.7, "highest_NQR_line_MHz": 2.55}, "Mn2": {"Vzz_1e21_V_per_m2": -10.1, "asymmetry": 0.44, "Vzz_axis": "at 88° to its shortest bond (to O)", "isotope": "55Mn", "quadrupole_coupling_size_MHz": 80.9, "highest_NQR_line_MHz": 23.4}, "Mn3": {"Vzz_1e21_V_per_m2": 0.8, "asymmetry": 0.74, "Vzz_axis": "along a", "isotope": "55Mn", "quadrupole_coupling_size_MHz": 6.41, "highest_NQR_line_MHz": 1.77}, "Mn4": {"Vzz_1e21_V_per_m2": -10.4, "asymmetry": 0.29, "Vzz_axis": "at 87° to its shortest bond (to O)", "isotope": "55Mn", "quadrupole_coupling_size_MHz": 83.2, "highest_NQR_line_MHz": 24.6}, "Mn5": {"Vzz_1e21_V_per_m2": -1.02, "asymmetry": 0.97, "Vzz_axis": "at 65° to its shortest bond (to O)", "isotope": "55Mn", "quadrupole_coupling_size_MHz": 8.12, "highest_NQR_line_MHz": 2.16}, "Mn6": {"Vzz_1e21_V_per_m2": -1.57, "asymmetry": 0.42, "Vzz_axis": "at 67° to its shortest bond (to O)", "isotope": "55Mn", "quadrupole_coupling_size_MHz": 12.5, "highest_NQR_line_MHz": 3.64}, "O1": {"Vzz_1e21_V_per_m2": 7.3, "asymmetry": 0.1, "isotope": "17O", "quadrupole_coupling_size_MHz": 4.52, "highest_NQR_line_MHz": 1.35}, "O2": {"Vzz_1e21_V_per_m2": 7.5, "asymmetry": 0.04, "isotope": "17O", "quadrupole_coupling_size_MHz": 4.65, "highest_NQR_line_MHz": 1.39}, "O3": {"Vzz_1e21_V_per_m2": 2.94, "asymmetry": 0.91, "isotope": "17O", "quadrupole_coupling_size_MHz": 1.82, "highest_NQR_line_MHz": 0.488}, "O4": {"Vzz_1e21_V_per_m2": 7.55, "asymmetry": 0.06, "isotope": "17O", "quadrupole_coupling_size_MHz": 4.67, "highest_NQR_line_MHz": 1.4}, "O5": {"Vzz_1e21_V_per_m2": 3.81, "asymmetry": 0.57, "isotope": "17O", "quadrupole_coupling_size_MHz": 2.36, "highest_NQR_line_MHz": 0.67}, "O6": {"Vzz_1e21_V_per_m2": 7.16, "asymmetry": 0.21, "isotope": "17O", "quadrupole_coupling_size_MHz": 4.43, "highest_NQR_line_MHz": 1.32}, "O7": {"Vzz_1e21_V_per_m2": 7.48, "asymmetry": 0.21, "isotope": "17O", "quadrupole_coupling_size_MHz": 4.63, "highest_NQR_line_MHz": 1.38}, "O8": {"Vzz_1e21_V_per_m2": 8.72, "asymmetry": 0.24, "isotope": "17O", "quadrupole_coupling_size_MHz": 5.4, "highest_NQR_line_MHz": 1.6}, "O9": {"Vzz_1e21_V_per_m2": 7.5, "asymmetry": 0.33, "isotope": "17O", "quadrupole_coupling_size_MHz": 4.64, "highest_NQR_line_MHz": 1.36}, "O10": {"Vzz_1e21_V_per_m2": 7.2, "asymmetry": 0.35, "isotope": "17O", "quadrupole_coupling_size_MHz": 4.46, "highest_NQR_line_MHz": 1.31}, "O11": {"Vzz_1e21_V_per_m2": 3.94, "asymmetry": 0.22, "isotope": "17O", "quadrupole_coupling_size_MHz": 2.44, "highest_NQR_line_MHz": 0.725}, "O12": {"Vzz_1e21_V_per_m2": 3.06, "asymmetry": 0.58, "isotope": "17O", "quadrupole_coupling_size_MHz": 1.89, "highest_NQR_line_MHz": 0.538}, "O13": {"Vzz_1e21_V_per_m2": 7.67, "asymmetry": 0.09, "isotope": "17O", "quadrupole_coupling_size_MHz": 4.75, "highest_NQR_line_MHz": 1.42}, "O14": {"Vzz_1e21_V_per_m2": 7.5, "asymmetry": 0.04, "isotope": "17O", "quadrupole_coupling_size_MHz": 4.64, "highest_NQR_line_MHz": 1.39}, "O15": {"Vzz_1e21_V_per_m2": 8.13, "asymmetry": 0.66, "isotope": "17O", "quadrupole_coupling_size_MHz": 5.03, "highest_NQR_line_MHz": 1.41}, "O16": {"Vzz_1e21_V_per_m2": 7.17, "asymmetry": 0.17, "isotope": "17O", "quadrupole_coupling_size_MHz": 4.44, "highest_NQR_line_MHz": 1.32}, "O17": {"Vzz_1e21_V_per_m2": 7.32, "asymmetry": 0.22, "isotope": "17O", "quadrupole_coupling_size_MHz": 4.53, "highest_NQR_line_MHz": 1.35}, "O18": {"Vzz_1e21_V_per_m2": 7.36, "asymmetry": 0.05, "isotope": "17O", "quadrupole_coupling_size_MHz": 4.55, "highest_NQR_line_MHz": 1.37}, "O19": {"Vzz_1e21_V_per_m2": 7.69, "asymmetry": 0.13, "isotope": "17O", "quadrupole_coupling_size_MHz": 4.76, "highest_NQR_line_MHz": 1.42}, "O20": {"Vzz_1e21_V_per_m2": 9.12, "asymmetry": 0.32, "isotope": "17O", "quadrupole_coupling_size_MHz": 5.64, "highest_NQR_line_MHz": 1.66}, "O21": {"Vzz_1e21_V_per_m2": 7.71, "asymmetry": 0.07, "isotope": "17O", "quadrupole_coupling_size_MHz": 4.77, "highest_NQR_line_MHz": 1.43}, "O22": {"Vzz_1e21_V_per_m2": 7.56, "asymmetry": 0.21, "isotope": "17O", "quadrupole_coupling_size_MHz": 4.68, "highest_NQR_line_MHz": 1.39}, "O23": {"Vzz_1e21_V_per_m2": 8.47, "asymmetry": 0.37, "isotope": "17O", "quadrupole_coupling_size_MHz": 5.24, "highest_NQR_line_MHz": 1.53}, "O24": {"Vzz_1e21_V_per_m2": 7.04, "asymmetry": 0.33, "isotope": "17O", "quadrupole_coupling_size_MHz": 4.36, "highest_NQR_line_MHz": 1.28}, "F1": {"Vzz_1e21_V_per_m2": 2.63, "asymmetry": 0.47}, "F2": {"Vzz_1e21_V_per_m2": -1.39, "asymmetry": 0.99}}}, "structure": {"cell": {"a": 8.08, "b": 10.256, "c": 10.353, "alpha": 119.39, "beta": 89.52, "gamma": 92.46}, "sites": [["Ba", "1a", 0, 0, 0], ["Ba", "1a", -0.0071, 0.7168, 0.5018], ["Ba", "1a", 0.221, 0.3287, 0.4366], ["Ba", "1a", 0.2506, 0.6614, 0.0786], ["Ba", "1a", 0.4731, 0.2427, 0.9897], ["Ba", "1a", 0.5045, 0.7487, 0.7661], ["Ba", "1a", 0.5496, 0.9598, 0.4832], ["Ba", "1a", 0.7067, 0.3347, 0.4176], ["Ba", "1a", 0.7589, 0.6631, 0.0957], ["Ba", "1a", 0.8794, 0.2386, 0.7757], ["Mg", "1a", 0.1915, 0.0689, 0.6159], ["Mn", "1a", -0.0118, 0.6177, 0.7835], ["Mn", "1a", 0.0237, 0.9576, 0.36], ["Mn", "1a", 0.4789, 0.5899, 0.3818], ["Mn", "1a", 0.4887, 0.3478, 0.7188], ["Mn", "1a", 0.4909, 0.0161, 0.1475], ["Mn", "1a", 0.9823, 0.3858, 0.1352], ["O", "1a", -0.0245, 0.5072, 0.5972], ["O", "1a", -0.0097, 0.5205, 0.8773], ["O", "1a", 0.0181, 0.8758, 0.1648], ["O", "1a", 0.0302, 0.5714, 0.2163], ["O", "1a", 0.0497, 0.1481, 0.5205], ["O", "1a", 0.1136, 0.2878, -0.002], ["O", "1a", 0.16, 0.7316, 0.8328], ["O", "1a", 0.1917, 0.8912, 0.4176], ["O", "1a", 0.3342, 0.0401, 0.054], ["O", "1a", 0.3283, 0.6663, 0.5076], ["O", "1a", 0.3809, 0.1818, 0.7152], ["O", "1a", 0.4551, 0.4601, 0.6354], ["O", "1a", 0.4513, 0.4011, 0.2903], ["O", "1a", 0.4567, 0.1043, 0.3325], ["O", "1a", 0.5175, 0.4608, 0.9081], ["O", "1a", 0.4911, 0.6595, 0.2642], ["O", "1a", 0.5121, 0.8292, 0.0775], ["O", "1a", 0.6643, 0.0938, 0.118], ["O", "1a", 0.6579, 0.6333, 0.483], ["O", "1a", 0.6599, 0.2532, 0.6175], ["O", "1a", 0.7923, 0.3633, 0.0569], ["O", "1a", 0.8262, 0.7322, 0.8427], ["O", "1a", 0.8424, 0.8766, 0.3889], ["O", "1a", 0.9823, 0.3197, 0.2564], ["F", "1a", 0.0593, 0.9968, 0.7236], ["F", "1a", 0.6493, 0.0101, 0.7573]], "relaxed_in": "r²SCAN+U (U = 1.7 eV on Mn)", "starting_structure": "a calculated one from the Materials Project"}, "ground_state": {"method": "r²SCAN+U", "program": "dft", "energy_above_hull_meV_per_atom": 106, "magnetic_order": "ferromagnetic", "kind_of_order_is_decided_in_this_method": false}, "notes_on_the_results": {"notes": ["By Löwdin's projections, Mn2's d orbitals hold 5.09 electrons, and dxy + dx²−y² − (dxz + dyz)/2 − dz² is −0.04, with z along the axis of Vzz; Mn4's d orbitals hold 5.08 electrons, and dxy + dx²−y² − (dxz + dyz)/2 − dz² is −0.10, with z along the axis of Vzz; Mn6's d orbitals hold 5.10 electrons, and dxy + dx²−y² − (dxz + dyz)/2 − dz² is +0.01, with z along the axis of Vzz. These counts move charge from anions to cations, so they compare only between sites with like neighbours, and to about 0.03 electron. A positive imbalance makes Vzz more positive, but uneven p orbitals, which aren't counted, often outweigh it.", "Where the asymmetry is near 1, Vzz's sign and axis say little.", "The remaining notes are on the crystal's structure and ground state.", "The magnetic order is undecided, since the lowest states are too close to rank with confidence.", "The electrons with a U may settle in several states, and this is the lowest that a search found in this cell."]}, "run_times": {"this_property": ["r²SCAN+U single point with electric field gradients (43 atoms, 64 k-points, spin-polarised): 5.2 min on 16 vCPUs (AMD EPYC).", "r²SCAN+U single point (43 atoms, 64 k-points, spin-polarised): 7.7 min on 16 vCPUs (Intel Xeon).", "Together these used 3.4 vCPU-hours."]}}